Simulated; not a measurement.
{"formula": "Tl2MnPdBr6", "space_group": "C2/m", "property": "magnetocrystalline anisotropy and orbital moments", "method": {"name": "r²SCAN with spin–orbit coupling, in the projected form, by second variation", "program": "dft", "known_error": "On insulators with first-row d³ or high-spin d⁵ ions in our tests, it missed the measured anisotropy by up to 0.35 meV per magnetic atom. On eight of those in the DFT code, second variation missed by up to 0.13 meV, which was half of that crystal's measured value, and gave the wrong sign for one with a tiny anisotropy. r²SCAN has no unique form for spins that can tilt. On 60 random magnets with small cells, in the DFT code but with older PAW data and coarser k-meshes, the spin–orbit part in its multicollinear form, which we trust less, differed from the projected form's by a median of 21%, and had the other sign for 6. In the projected form, second variation came within 10% of self-consistent runs for 56 of the 58 of those that had both."}, "notes": ["In the calculated order, spins are opposed in all of the Mn–Mn pairs at 5.79 Å and in none at 7.17 Å. The real crystal's pattern can be another.", "Spin–orbit coupling is added to the collinear state by second variation. In r²SCAN the spin moments within atomic spheres are Mn ±4.40 μB. This calculation leaves out the U, so its moments and gap differ from the ground state's. Without spin–orbit coupling, and on a rough k-mesh, the gap is about 1.0 eV.", "With so heavy an element, second variation can be a third off a self-consistent result.", "The anisotropy is for 0 K, and includes the dipolar energy. We haven't tested the orbital moments against measurements.", "The remaining notes are on the crystal's structure and ground state.", "In our tests on five chlorides and bromides, the gap in r²SCAN with a U was up to 1.5 eV too narrow.", "r²SCAN+U+rVV10 can choose the wrong magnetic order, or give one to a crystal that really has none."], "values": {"anisotropy_constant_MJ_per_m3": 0.04, "anisotropy_energy_meV_per_magnetic_atom": 0.071, "easy_axis": "b", "hard_axis": "[203]", "direction_is_clear_of_the_known_error": false, "orbital_moments_μB": {"spins along b": {"Mn": 0.016}, "spins along [−0.24 0 1]": {"Mn": 0.015}}}, "structure": {"cell": {"a": 13.721, "b": 7.171, "c": 5.791, "beta": 96.07}, "sites": [["Tl", "4i", 0.3075, 0, 0.78], ["Mn", "2a", 0, 0, 0], ["Pd", "2d", 0, 0.5, 0.5], ["Br", "4i", 0.1717, 0, 0.2314], ["Br", "8j", 0.0842, 0.2628, 0.7509]], "relaxed_in": "r²SCAN+U+rVV10 (U = 1.7 eV on Mn)", "starting_structure": "a calculated one from the Alexandria database"}, "ground_state": {"method": "r²SCAN+U+rVV10", "program": "dft", "energy_above_hull_meV_per_atom": 27, "magnetic_order": "antiferromagnetic"}, "notes_on_the_results": {"notes": ["The easiest direction comes out as b. Spins along [−0.24 0 1] cost 0.071 meV per magnetic atom more, and along [203], the hardest, 0.176. The barrier between the first two is K = 0.0399 MJ/m³, to within about 0.0001 from the k-points and their smearing. In our tests on insulators semilocal functionals have missed by as much as this K, so which direction is easiest is in some doubt.", "In meV per magnetic atom, the energy along [−0.24 0 1] less that along b is made of +0.052 from spin–orbit coupling in second variation and +0.019 from the dipolar fields between the atoms (without a sample's shape). Half the change in each element's spin–orbit energy is Tl +0.004, Mn +0.022, Pd −0.017, Br +0.044. That splits what two elements cause together equally between them, and would add up to the first part if second order were exact.", "Orbital moments are means over a site's atoms, projected on orthogonalised (Löwdin) atomic orbitals, in second variation, and positive where parallel to the atom's spin.", "The dipolar part is summed over the spin density of the run without spin–orbit coupling. It leaves out each atom's field on itself, taking an atom to be all the points that lie nearest to it.", "In its projected form, r²SCAN sees the spin density only along the direction that is being tested, so a tilt of the spins away from that direction has no exchange field.", "The finest k-mesh has 144 points, with a smearing of 0.05 eV. The directions are compared by their free energies at that smearing. The PAW data and the cutoff, of 528 eV, are the defaults of the DFT code.", "The remaining notes are on the crystal's structure and ground state.", "The crystal's relaxation began in space group P-1 with 10 atoms in the primitive cell, and ended within 0.03 Å of the higher symmetry of space group C2/m."]}, "run_times": {"this_property": ["r²SCAN single point (20 atoms, 18 k-points, spin-polarised): 18 s on 8 vCPUs (Intel Xeon).", "NumPy and SciPy, dipolar sum over the spin density: 16 s on 8 vCPUs (Intel Xeon).", "r²SCAN single point with force-theorem magnetic anisotropy, continued from the converged state, 2 runs (20 atoms, 18 k-points, spin-polarised): 68 s and 3.5 min (144-point k-mesh for the non-self-consistent bands) on 8 vCPUs (Intel Xeon).", "Together these used 41 vCPU-minutes."]}}